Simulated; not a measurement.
{"formula": "HfCrCo", "space_group": "Imma", "property": "magnetic ordering temperature, exchange couplings and magnons", "method": {"name": "r²SCAN linear response, with a classical Monte Carlo", "program": "The DFT code and UppASD 6.0.2"}, "notes": ["The spins are turned slightly, with all the electrons free to relax, and the energy is mapped on E = −Σ J e·e over pairs of unit vectors, so a positive J favours parallel spins.", "The response is on a k-mesh of 1,100 points, with 72 empty bands and a smearing of 0.1 eV.", "The Curie–Weiss temperature is much rougher than an ordering temperature, and can have the wrong sign where couplings compete.", "A coupling's neighbours are the number of such pairs that an atom of its first site has, on average.", "The values leave out spin–orbit coupling.", "The remaining notes are on the crystal's structure and ground state.", "r²SCAN puts the magnetic metals Cr, Fe and Co too low in energy beside many of their compounds, so one that has been made can seem unstable, most of all where that element is among its competing phases.", "r²SCAN can give a metal moments that are too large, or that the real one lacks, and can choose the wrong order."], "caution": "Some of these results are doubtful; see the notes after them.", "structure": {"cell": {"a": 4.747, "b": 5.088, "c": 7.168}, "sites": [["Hf", "4e", 0, 0.25, 0.6226], ["Cr", "4c", 0.25, 0.25, 0.25], ["Co", "4a", 0, 0, 0]], "relaxed_in": "r²SCAN", "starting_structure": "a calculated one from the Alexandria database"}, "values": {"neel_temperature_K": 1080, "mean_field_temperature_K": 1770, "curie_weiss_temperature_K": -355, "model_keeps_the_order": true, "magnon_bandwidth_meV": 462, "fastest_magnon_speed_km_per_s": 96, "slowest_magnon_speed_km_per_s": 64, "mean_spins_with_what_they_induce_μB": {"Cr": 2.61}, "chief_couplings": [{"pair": "Cr–Cr", "distance_Å": 2.37, "neighbours": 2, "spins": "opposed", "J_meV": -150.0}, {"pair": "Cr–Cr", "distance_Å": 4.75, "neighbours": 2, "spins": "parallel", "J_meV": 18.3}, {"pair": "Cr–Cr", "distance_Å": 5.0, "neighbours": 4, "spins": "parallel", "J_meV": 30.2}, {"pair": "Cr–Cr", "distance_Å": 5.0, "neighbours": 4, "spins": "parallel", "J_meV": 6.9}, {"pair": "Cr–Cr", "distance_Å": 6.47, "neighbours": 8, "spins": "opposed", "J_meV": 3.1}]}, "ground_state": {"method": "r²SCAN", "program": "dft", "energy_above_hull_meV_per_atom": 169, "magnetic_order": "antiferromagnetic"}, "notes_on_the_results": {"notes": ["With all its spins parallel, the crystal lies 117 meV per spin above this order in r²SCAN, which is far less than in the model. So its spins don't follow the model, and none of these values can be relied on.", "In this calculation it is a metal.", "All of one atom's couplings add up to: Cr +459 meV. In such a sum each counts as positive where it favours this order. The model fades them out between 7 and 14 Å, and each sum is of the faded ones, though the chief couplings are given whole. In the model, parallel spins lie 275 meV per spin above this order, with the structure held.", "In the model this order is stable against every small turn, so no spiral, canting or other order lies lower.", "The magnons are from linear spin-wave theory without anisotropy. The higher magnons would be broadened by the electrons' spin flips."]}, "run_times": {"this_property": ["r²SCAN single point (6 atoms, 180 k-points, spin-polarised, light settings): 13 s on 4 vCPUs (Intel Xeon).", "r²SCAN single point with exchange couplings (6 atoms, 1,100 k-points, spin-polarised): 28 min on 16 vCPUs (AMD EPYC).", "UppASD, classical Heisenberg Monte Carlo temperature scan with the model's ground state and spin waves (2 spins and 260 couplings per cell, supercells of some thousands of spins): 20 s on 16 vCPUs (Intel Xeon).", "Together these used 7.7 vCPU-hours."]}}